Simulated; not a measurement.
{"formula": "TaFeCoGa", "space_group": "F-43m", "property": "surface energy and work function", "of": {"face": "(1 0 0)", "termination": "half a plane of FeCo, with TaGa at 1.44 Å beneath it as cut"}, "method": {"name": "r²SCAN on a slab", "program": "dft", "known_error": "In our r²SCAN tests on four faces of Fe and Ni, work functions were 0.25 to 1.0 eV too low, and Fe's mean surface energy matched measurement; other magnets' are untested."}, "notes": ["The slab was started in the crystal's magnetic order, and no other was tried at the face.", "The surface stress is rough: in our test on one face of a metal, it went from 0.8 to 1.9 N/m with the mesh and the thickness.", "The moments are sizes, for each element's outermost atoms, however deep those lie. Each is within a sphere whose radius is about 0.4 of its atom's shortest bond, so a change in that bond at the face changes the value by that alone.", "The cut leaves half of one plane on each side, and a face that ends in a whole plane can have very different values.", "The cut breaks 22.2 Fe–Co (2.89 to 3.00 Å), 11.1 Co–Ga (2.57 Å), 11.1 Fe–Ga (2.57 Å), 11.1 Ta–Co (2.57 Å), 11.1 Ta–Fe (2.57 Å) and 11.1 Ta–Ga (2.89 Å) bonds per nm², for the two new faces together.", "The slab is bare and stoichiometric. A learned potential (PET-OMat) chose its cut and starting positions, from which r²SCAN relaxed it. A reconstruction may have been missed, and no other thickness was tried.", "The values leave out spin–orbit coupling.", "The remaining notes are on the crystal's structure and ground state.", "r²SCAN puts the magnetic metals Cr, Fe and Co too low in energy beside many of their compounds, so one that has been made can seem unstable, most of all where that element is among its competing phases.", "r²SCAN can give a metal moments that are too large, or that the real one lacks, and can choose the wrong order."], "caution": "The crystal's structure or ground state is in some doubt; see the notes after the results.", "values": {"surface_energy_J_per_m2": 2.84, "work_function_eV": 4.21, "tensile_surface_stress_averaged_over_directions_N_per_m": 3.8, "outer_atoms_move_out_from_slab_middle_A": {"Co": -0.15, "Fe": 0.01}, "moment_within_spheres_of_topmost_atoms_μB": {"Co": 1.51, "Fe": 2.9}, "their_moment_within_spheres_in_the_crystal_μB": {"Co": 1.25, "Fe": 1.56}}, "structure": {"cell": {"a": 5.929}, "sites": [["Ta", "4a", 0, 0, 0], ["Fe", "4c", 0.25, 0.25, 0.25], ["Co", "4d", 0.75, 0.75, 0.75], ["Ga", "4b", 0.5, 0.5, 0.5]], "relaxed_in": "r²SCAN", "starting_structure": "a calculated one from the Open Quantum Materials Database", "slab": {"atoms": 32, "thickness_A": 11.6, "surface_cell": {"a": 6.0, "b": 6.0, "gamma": 90.0}}}, "ground_state": {"method": "r²SCAN", "program": "dft", "energy_above_hull_meV_per_atom": 30, "magnetic_order": "antiferromagnetic"}, "notes_on_the_results": {"notes": ["Another cut of this face gives 2.74 J/m², as the mean of its two sides.", "The remaining notes are on the crystal's structure and ground state.", "In its magnetic order, a distortion strains the crystal by up to 2.6%, which is averaged out in the structure that is given."]}, "run_times": {"this_property": ["The learned potential PET-OMat, first guess at the structure, which DFT may not use (16 atoms): 10 s on 4 vCPUs (AMD EPYC).", "The learned potential PET-OMat, screening and relaxations of candidate slabs, 3 runs (at most 96 atoms): from 24 s to 58 s (both of those: 1 face) on 16 vCPUs, summing to 2.3 min.", "r²SCAN relaxation in a fixed cell, 6 runs (spin-polarised, cell with vacuum): from 3.1 min (32 atoms, 36 k-points, 6 steps) to 21 min (64 atoms, 30 k-points, 6 steps) on 16 vCPUs (Intel Xeon), summing to 66 min.", "r²SCAN single point, 9 runs (spin-polarised): from 71 s (32 atoms, 81 k-points, cell with vacuum) to 19 min (64 atoms, 56 k-points, cell with vacuum) on 16 vCPUs (Intel Xeon), summing to 53 min.", "Together these used 32 vCPU-hours.", "These runs were for 6 cuts of its faces together."]}}